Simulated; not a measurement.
{"formula": "Gd2OSeF2", "space_group": "P6_3/m", "property": "Mössbauer parameters", "of": {"nucleus": "155Gd"}, "method": {"name": "r²SCAN", "program": "dft", "known_error": "In our tests its isomer shifts missed 17 measured ones by 0.02 mm/s on average, of a range of 0.7."}, "notes": ["The parameters are for atoms at rest. Velocities are for the γ ray of 86.5 keV. The coupling is eQVzz, for the ground level's tabulated quadrupole moment Q of +1270 mb (Stone, IAEA, INDC(NDS)-0833, 2021). A site's number counts its element's sites in the structure's order.", "The isomer shift is against a source in SmPd₃, from the density at the nucleus by a straight line that is fitted to the measured shifts of 17 sites. Thirteen of those sites are in closely related silicides, and none is in an oxide. In our tests on three metals, Vzz was 0.4 to 1.6 times the measured one.", "Spin–orbit coupling is left out, which can move the gradients at and beside Gd. In our tests it moved some heavy elements' by next to nothing, and Bi's in Bi₂Se₃ by over half.", "The gradients are those of the magnetic state, whose order, uneven filling of the orbitals or slight distortion can give a site a gradient or an asymmetry that the structure's symmetry forbids.", "The remaining notes are on the crystal's structure and ground state.", "The gap in r²SCAN is typically 20 to 30% too narrow, by our tests.", "r²SCAN can choose the wrong magnetic order, or give one to a crystal that really has none."], "caution": "The crystal's structure or ground state is in some doubt; see the notes after the results.", "values": {"sites": {"Gd1": {"isomer_shift_mm_per_s": 0.62, "quadrupole_coupling_mm_per_s": -3.8, "Vzz_1e21_V_per_m2": -8.63, "asymmetry": 0.64, "Vzz_axis": "at right angles to c (towards a neighbouring O)"}, "Gd2": {"isomer_shift_mm_per_s": 0.55, "quadrupole_coupling_mm_per_s": 6.05, "Vzz_1e21_V_per_m2": 13.7, "asymmetry": 0.57, "Vzz_axis": "at right angles to c"}}, "mean_isomer_shift_mm_per_s": 0.58}, "structure": {"cell": {"a": 13.519, "c": 3.786}, "sites": [["Gd", "6h", 0.0555, 0.2898, 0.25], ["Gd", "6h", 0.118, 0.6028, 0.25], ["O", "6h", 0.4275, 0.0147, 0.25], ["Se", "6h", 0.487, 0.2814, 0.25], ["F", "6h", 0.0667, 0.7514, 0.25], ["F", "6h", 0.2089, 0.1071, 0.25]], "relaxed_in": "r²SCAN", "starting_structure": "a calculated one from the Materials Project"}, "ground_state": {"method": "r²SCAN", "program": "dft", "energy_above_hull_meV_per_atom": 0, "magnetic_order": "antiferromagnetic", "kind_of_order_is_decided_in_this_method": false}, "notes_on_the_results": {"notes": ["No hyperfine field is given, since in our tests at Eu and Gd its contact part was 3 to 8 times the whole measured field.", "The remaining notes are on the crystal's structure and ground state.", "The magnetic order is undecided, since the lowest states are too close to rank with confidence."]}, "run_times": {"this_property": ["r²SCAN single point with electric field gradients (36 atoms, 90 k-points, spin-polarised): 8.1 min on 16 vCPUs (AMD EPYC)."]}}